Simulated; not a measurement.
{"formula": "PuOs3B2", "space_group": "P6/mmm", "property": "Bader charges", "method": {"name": "r²SCAN, with Bader's analysis of the density", "program": "our DFT code", "known_error": "In our tests on over 100 crystals, our DFT code's and VASP's mean charges of an element differed by 0.01 e in the median, and by about 0.3 e at most, in perchlorates, where our DFT code's match a calculation with all the electrons."}, "notes": ["A Bader charge is not an oxidation state: in a salt it's usually smaller, and in an alloy it also counts how the atoms share the space.", "Our own script averages the atoms' charges, and gives any maximum of the density on a bond between two like atoms of a non-metal or metalloid to those atoms.", "Electrons between the atoms, as in an electride, count as an atom's unless the density has a maximum there.", "The values leave out spin–orbit coupling.", "The remaining notes are on the crystal's structure and ground state.", "A partly filled 5f shell has several states in r²SCAN, and a calculation can end in one that is up to 0.1 eV per atom above the lowest, with another gap and another ranking of the magnetic orders. In our tests, r²SCAN's volumes for metals with moments on plutonium ran from 6% too small to 10% too large.", "The ground state's moments on plutonium are the spins alone, without the orbital moments that spin–orbit coupling brings. The real moments on plutonium, and their order, may be quite different, and in many such metals they vanish.", "DFT can miss strong correlation in the 5f bands of plutonium, so the real states at the Fermi level may be quite different.", "r²SCAN can give a metal moments that are too large, or that the real one lacks, and can choose the wrong order."], "structure": {"cell": {"a": 5.569, "c": 2.967}, "sites": [["Pu", "1a", 0, 0, 0], ["Os", "3g", 0.5, 0, 0.5], ["B", "2c", "1/3", "2/3", 0]], "relaxed_in": "r²SCAN", "starting_structure": "a calculated one from the Materials Project"}, "values": {"mean_charges_e": {"Pu": 1.36, "Os": -0.29, "B": -0.25}, "mean_basin_volumes_Å3": {"Pu": 17.6, "Os": 16.0, "B": 7.1}}, "ground_state": {"method": "r²SCAN", "program": "our DFT code", "energy_above_hull_meV_per_atom": 34, "magnetic_order": "antiferromagnetic"}, "run_times": {"this_property": ["Our DFT code, r²SCAN single point with Bader charges (12 atoms, 1,000 k-points, spin-polarised): 75 s on 16 vCPUs (AMD EPYC)."]}}